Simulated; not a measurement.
{"formula": "Zr4Ni", "space_group": "C2/m", "property": "magnetic ground state among collinear orders", "method": {"name": "r²SCAN", "program": "dft", "known_error": "On metals of V to Ni other than oxides and halides in our tests, it told rightly whether a magnet has a net moment or is an antiferromagnet in 82 of 96, made strong magnets' net moments 14% too large on average, and gave moments to 13 of 22 that have no magnetic order. Its competing phases and elements may have used any of our builds. Put on one zero, their energies agreed within 0.13 meV per atom in nine of ten, but about one magnetic run in fifty ended in another state."}, "notes": ["The moments are spins alone, and a site's is that within a sphere whose radius is about 0.4 of its atom's shortest bond.", "A label such as Zr1 counts that element's sites, in the structure's order.", "Plain r²SCAN's moments in the antiferromagnetic metals that we tested were about right where the measured ones are large, but 1 to 2 μB too high where those are about 2 μB or less. Plain r²SCAN also gives moments, small or large, to many metals that have no magnetic order."], "caution": "Some of these results are doubtful; see the notes after them.", "values": {"magnetic_order": "antiferromagnetic", "kind_of_order_is_decided_in_this_method": true, "net_moment_μB_per_formula_unit": 0.0, "site_moments_μB": {"Zr1": [0.03, -0.03], "Ni": [0.18, -0.18]}, "list_of_orders": [{"order": "spins opposed in half of the Ni–Ni pairs at 3.26 Å and 1/4 at 5.83 Å (0.4 μB on Ni)", "energy_meV_per_magnetic_atom": -0.5}, {"order": "parallel spins (0.4 μB on Ni)", "energy_meV_per_magnetic_atom": 0}, {"order": "the ground state's order (spins opposed in none of the Ni–Ni pairs at 3.26 Å and half at 5.83 Å)", "energy_meV_per_magnetic_atom": 10.4}, {"order": "spins opposed in all of the Ni–Ni pairs at 3.26 Å and half at 5.83 Å (0.4 μB on Ni)", "energy_meV_per_magnetic_atom": 10.8}]}, "structure": {"cell": {"a": 10.928, "b": 3.245, "c": 7.683, "beta": 131.46}, "sites": [["Zr", "4i", 0.2389, 0, 0.818], ["Zr", "4i", 0.4232, 0, 0.6349], ["Ni", "2a", 0, 0, 0]], "relaxed_in": "r²SCAN", "starting_structure": "a calculated one from the Alexandria database"}, "ground_state": {"method": "r²SCAN", "program": "dft", "energy_above_hull_meV_per_atom": 93}, "notes_on_the_results": {"notes": ["By their coarse meshes of k-points, the list's energies can be several meV off.", "The crystal's relaxation began in space group I4/m with 5 atoms in the primitive cell, and didn't keep that symmetry.", "Another structure of this formula, one built by analogy with a form of Zr₄Pd, in space group I4/mmm, lies 29 meV per atom below the crystal.", "Spins are parallel out to 5.70 Å, and opposed in all of the Ni–Ni pairs at 5.99 Å and in none at 6.49 Å. The spins form alternating (001) layers, 5.8 Å apart. DFT often gives a metal weak moments that the real one lacks, so this one's may not be real.", "This is the lowest state found from seven collinear starts. The list's distances and energies, per Ni, are from rougher runs with fewer k-points, on the structure relaxed from parallel spins. With the two compared states relaxed and with the full k-points, this state lies 6.9 meV per Ni below parallel spins. The order that is lowest in the list ends 4.8 meV per Ni above this one. The list leaves out further states, from +11.1 up.", "This order ends lower than in the list, after a relaxation that strains the crystal by up to 4.5% and shifts atoms by up to 0.12 Å."]}}